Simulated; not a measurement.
{"formula": "Na3Y2PuS6", "space_group": "C2/m", "property": "effective masses", "method": {"name": "r²SCAN without spin–orbit coupling or phonons, as the bare bands' conductivity masses, averaged over each edge's carriers at 300 K", "program": "The DFT code and BoltzTraP2 26.3.1"}, "notes": ["A carrier's mass is the harmonic mean over directions.", "The distance to the next band is the least at one k-point, among the states within 0.1 eV of the edge.", "A density-of-states mass is that of one band with both spins which would hold as many carriers.", "The moments are held in their order, which a real crystal may have lost at 300 K. Another order, even of nearly the same energy, can halve or double a heavy mass.", "Values are capped at 50 mₑ. A heavier mass is only rough, and the interpolation's noise can make it far too light.", "In reality an actinide's 5f bands are much changed by spin–orbit coupling and by correlation, which are left out, so the figures for any edge that is made of them are only a rough guide.", "Coordinates of k are in the reciprocal axes of the conventional cell.", "The remaining notes are on the crystal's structure and ground state.", "A partly filled 5f shell has several states in r²SCAN, and a calculation can end in one that is up to 0.1 eV per atom above the lowest, with another gap and another ranking of the magnetic orders.", "r²SCAN puts the filled 5f levels of plutonium too high and the empty ones too low, so the real gap may be much wider than r²SCAN's.", "With spin–orbit coupling a gap in r²SCAN is usually too narrow, so it needn't be nearer the real one than the gap without.", "r²SCAN can choose the wrong magnetic order, or give one to a crystal that really has none."], "caution": "Some of these results are doubtful; see the notes after them.", "structure": {"cell": {"a": 6.968, "b": 12.029, "c": 7.002, "beta": 109.35}, "sites": [["Na", "2a", 0, 0, 0], ["Na", "4g", 0, 0.3334, 0], ["Y", "4h", 0, 0.1666, 0.5], ["Pu", "2d", 0, 0.5, 0.5], ["S", "4i", 0.2375, 0, 0.7301], ["S", "8j", 0.2458, 0.3309, 0.729]], "relaxed_in": "r²SCAN", "starting_structure": "a calculated one from the Alexandria database"}, "values": {"electron_mass_mₑ": 14, "electron_masses_by_direction_mₑ": {"along b": 5.9, "at 18° from a": 27, "at 18° from the normal to the ab plane": "over 50"}, "electron_density_of_states_mass_mₑ": 13, "effective_density_of_conduction_states_at_300_K_per_cm3": 1.2e+21, "conduction_bottom_at": "near k = (0.29, 0.54, −0.29)", "distance_to_the_next_conduction_band_of_its_spin_eV": 0.0, "distance_to_the_conduction_bottom_of_the_other_spin_eV": 0.55, "hole_mass_mₑ": "over 50", "hole_masses_by_direction_mₑ": {"at 11° from [10−1]": 44, "at 12° from [101]": "over 50", "along b": "over 50"}, "hole_density_of_states_mass_mₑ": 15, "effective_density_of_valence_states_at_300_K_per_cm3": 1.5e+21, "valence_top_at": "zone-boundary point k = (0, 1, 0)", "distance_to_the_next_valence_band_of_its_spin_eV": 0.09, "distance_to_the_valence_top_of_the_other_spin_eV": 1.49}, "ground_state": {"method": "r²SCAN", "program": "dft", "energy_above_hull_meV_per_atom": 1, "magnetic_order": "ferromagnetic", "kind_of_order_is_decided_in_this_method": false}, "notes_on_the_results": {"notes": ["Electrons, whose edge lies at a point near k = (0.29, 0.54, −0.29): 5.92 mₑ along b, 27.2 at 18° from a and 100 at 18° from the normal to the ab plane, with a harmonic mean of 13.9. Their density-of-states mass, that of one band with both spins which would hold as many carriers as all their valleys do, is 13.1 mₑ. At the edge's own wavevector, the next band of its spin lies 0.16 eV higher. Among the states within 0.1 eV of the edge, that vertical distance falls to zero. The other spin's edge lies about 0.55 eV higher.", "Holes, whose edge lies at the zone-boundary point k = (0, 1, 0): 43.6 mₑ at 11° from [10−1], 88 at 12° from [101] and 220 along b, with a harmonic mean of 77. Their density-of-states mass, that of one band with both spins which would hold as many carriers as all their valleys do, is 15.4 mₑ. At the edge's own wavevector, the next band of its spin lies 0.20 eV lower. Among the states within 0.1 eV of the edge, that vertical distance falls to about 0.09 eV. The other spin's edge lies about 1.49 eV lower.", "HSE06 puts the conduction bottom at zone-boundary point k = (0, 1, 0), so the electrons' masses may differ from these.", "HSE06 puts the valence top at Γ, so the holes' masses may differ from these.", "The gap of these bands, 0.98 eV, is well under HSE06's, 2.45, so their edges may be other states than the real ones, or have other shapes.", "The remaining notes are on the crystal's structure and ground state.", "The ground state's moments on plutonium are the spins alone, without the orbital moments that spin–orbit coupling brings. The real moments on plutonium, and their order, may be quite different, or they may vanish.", "The magnetic order is undecided, since the lowest states are too close to rank with confidence."], "on_the_method": {"known_error": "We have no test on magnets or on bands as narrow as its electrons' and holes', whose masses depend strongly on the functional, and whose real carriers often hop as small polarons."}}, "run_times": {"this_property": ["r²SCAN single point with band energies, 6 runs (12 atoms, 192 k-points, spin-polarised): from 27 s (bands at 64 k-points) to 58 s (bands at 34 k-points) on 16 vCPUs, summing to 4.1 min.", "BoltzTraP2, band interpolation and Boltzmann transport (12 atoms, 6 bands, 355 irreducible k-points): 5 s on 4 vCPUs (AMD EPYC).", "Together these used 66 vCPU-minutes."]}}